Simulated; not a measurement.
{"formula": "YbS", "space_group": "Fm-3m", "property": "the elastic constants, and the bulk, shear and Young's moduli", "method": {"name": "small strains, starting from the crystal as relaxed in PBE", "program": "our DFT code", "run_in": "PBE", "as_run": ["Our DFT code strained the relaxed crystal, in PBE."], "in_general": "The cell is strained slightly along each independent direction, its atoms are relaxed, and the elastic constants are read from the stresses, in the ground state's own method and magnetic order. The moduli are Hill's means for a dense polycrystal at 0 K. They say how a perfect crystal gives at first, and nothing of when it yields or breaks. Our DFT code, VASP or ABINIT gives the forces and stresses, and our own scripts fit the constants to them. Outside our DFT code they also relax the atoms, and they correct VASP's stress for its cutoff."}, "notes": ["Our DFT code strained the relaxed crystal, in PBE."], "structure": {"cell": {"a": 5.582}, "sites": [["Yb", "4a", 0, 0, 0], ["S", "4b", 0.5, 0.5, 0.5]], "relaxed_in": "PBE", "starting_structure": "a measured one from the Crystallography Open Database"}, "values": {"bulk_modulus_in_GPa": 61, "shear_modulus_in_GPa": 50, "Young's_modulus_in_GPa": 118}, "notes_on_the_results": {"notes": ["Elastic constants in GPa (atoms relaxed under strains of about 2%): C₁₁ = 161, C₁₂ = 11.6, C₄₄ = 38.2.", "A polycrystal, by Hill's mean: bulk modulus 61.4 GPa, shear modulus 50.1 GPa, Young's modulus 118 GPa, Poisson's ratio 0.18."]}, "run_times": {"this_calculation": ["Our DFT code, PBE relaxation in a fixed cell for the elastic constants, 2 runs (2 atoms, 21×21×21 k-mesh, 1 step): 8 to 12 s each on 16 vCPUs."]}}